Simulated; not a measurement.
{"formula": "K2SrCeO4", "space_group": "P2/m", "property": "band gap", "method": {"name": "HSE06, without phonons or spin–orbit coupling, but for the values that name the coupling", "program": "dft", "known_error": "In our three tests on gaps that end in an empty f level, HSE06 without spin–orbit coupling lay 0 to 1.1 eV above the measured optical gap."}, "notes": ["Coordinates of k are in the reciprocal axes of the conventional cell."], "structure": {"cell": {"a": 6.274, "b": 3.636, "c": 6.526, "beta": 108.79}, "sites": [["K", "1a", 0, 0, 0], ["K", "1e", 0.5, 0.5, 0], ["Sr", "1f", 0, 0.5, 0.5], ["Ce", "1g", 0.5, 0, 0.5], ["O", "2m", 0.2675, 0, 0.6892], ["O", "2n", 0.289, 0.5, 0.3065]], "relaxed_in": "r²SCAN", "starting_structure": "a calculated one from the Alexandria database"}, "values": {"band_gap_eV": 4.14, "gap_type": "indirect", "valence_top_at": "zone-boundary point k = (0.5, 0.5, −0.5)", "conduction_bottom_at": "zone-boundary point k = (0, 0.5, 0.5)", "least_direct_gap_eV": 4.18, "least_direct_gap_at": "zone-boundary point k = (0.5, 0.5, −0.5)", "band_gap_with_spin_orbit_eV": 4.06}, "ground_state": {"method": "r²SCAN", "program": "dft", "energy_above_hull_meV_per_atom": 0, "band_gap_eV": 2.48, "magnetic_order": "none"}, "notes_on_the_results": {"notes": ["The gap with spin–orbit coupling is HSE06's, less the 0.08 eV that the coupling takes from the gap in r²SCAN on this structure."]}, "run_times": {"this_property": ["HSE06 single point with band energies (8 atoms, 72 k-points, bands at 4 k-points): 35 s on 16 vCPUs (AMD EPYC).", "r²SCAN+SOC single point with band energies (8 atoms, 60 k-points, with a search for the band edges over many further k-points): 11 s on 16 vCPUs (Intel Xeon).", "Together these used 12 vCPU-minutes.", "Of these, the runs added for a study of the band edges with spin–orbit coupling (methods run: r²SCAN+SOC) used 2.9 vCPU-minutes.", "A calculation may also rest on runs that weren't added for it."]}}